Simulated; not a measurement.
{"formula": "SmFeO3", "space_group": "Pnma", "property": "the band gap in LAK, TASK, mTASK or HLE17, semilocal stand-ins for a hybrid", "method": {"name": "a meta-GGA made for gaps, starting from the crystal as relaxed in r²SCAN+U (U = 2.5 eV on Fe)", "program": "VASP 6.6.1", "settings": {"functional": "LAK"}, "run_in": "LAK", "in_general": "Each meta-GGA is self-consistent on the ground state's structure and magnetic order, without spin–orbit coupling. Against measured gaps, our mean signed errors for s–p semiconductors and for insulators over 4.5 eV were: TASK +0.1 and −0.5 eV, mTASK +0.4 and +0.5, LAK −0.2 and −2.4, HLE17 −0.3 and −1.7, and r²SCAN −0.6 and −2.5. All were low for oxides with empty d shells, and TASK averaged −0.7 in oxides and fluorides. VASP gives the levels, and our own scripts find the band edges. Any check in GPAW calls Libxc through a wrapper of our own for LAK and HLE17, and makes some of its PAW files afresh.", "caveats": ["Our PAW files hold the 4f electrons of Sm in the core, as those of a trivalent ion, so its 4f moments and levels are left out unless a method treats that shell by name."]}, "structure": {"cell": {"a": 5.626, "b": 7.716, "c": 5.384}, "sites": [["Sm", "4c", 0.061, 0.25, 0.5157], ["Fe", "4a", 0, 0, 0], ["O", "4c", 0.4697, 0.25, 0.4024], ["O", "8d", 0.2012, 0.5512, 0.3]], "relaxed_in": "r²SCAN+U (U = 2.5 eV on Fe)", "starting_structure": "a measured one from the Crystallography Open Database"}, "values": {"band_gap_in_LAK_in_eV": 2.11, "excess_of_the_least_direct_gap_over_the_band_gap_in_LAK_in_eV": 0}, "notes_on_the_results": {"notes": ["Band gap in LAK, by VASP, on the structure and in the magnetic order that r²SCAN+U gave: 2.11 eV, direct, at the zone-boundary point k = (0, 0.5, 0.5). Here k is in the reciprocal axes of the conventional cell.", "Band gap in r²SCAN+U itself, by our DFT code in the ground state: 2.67 eV, direct, at the zone-boundary point k = (0, 0.5, 0.5).", "Moments within atomic spheres in LAK: Fe 3.89 μB (r²SCAN+U has 3.93)."]}, "run_times": {"this_calculation": ["VASP, LAK ground state and band-edge search, including its r²SCAN start (20 atoms, 36 k-points, spin-polarised): 35 min on 16 vCPUs (AMD EPYC)."]}}